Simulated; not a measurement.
{"reaction": "[Si(OH)₄] + C₂H₂O₄ ⇌ [Si(C₂HO₄)(OH)₃(H₂O)]", "what": "Exchange of hydroxide, oxide or water for C₂H₂O₄, to give Si(IV) with 1 × oxalate, at a net charge of 0", "ligand": {"name": "oxalate", "as_a_neutral_molecule": "C₂H₂O₄", "SMILES_without_its_movable_protons,_and_with_its_donors_numbered": "[O-:1]C(=[O:2])C([O-:3])=[O:4]"}, "about": "An equilibrium in water at 25 °C and infinite dilution, of the sort that decides what wet etches, cleans and polishes dissolve and keep in solution. A complex here has one central atom, and is given in its lowest form found, with whatever number of bound waters that has. Ions and ligands are crossed to fill series, so many of these species would really precipitate, polymerise or react further, or form too slowly to be seen, and none of that is considered.", "series": ["Exchange of hydroxide, oxide or water for C₂H₂O₄, to give M(IV) with 1 × oxalate, at a net charge of 0", "Exchange of hydroxide, oxide or water for L, with a charge of 0, to give Si(IV) with 1 × L, at a net charge of 0", "Exchange of hydroxide, oxide or water for C₂H₂O₄, to give Si(IV) with n × oxalate, at a net charge of 0", "Exchange of hydroxide, oxide or water for C₂H₂O₄, to give Si(IV) with 1 × oxalate, at a net charge of q"], "method": {"solvent": "There are two models of the water, both inside a continuum. The fuller one gives each solute 12 explicit outer waters, beyond any that are bound to its centre. The other has no outer waters. The continuum has no hydrogen bonds, and hydrates small or highly charged ions too weakly, so without outer waters a reaction that neutralises charge is often too favourable by many powers of ten.", "structures": "The learned potential OrbMol-v2, with a cheap continuum and corrections from DFT, searched the number of bound waters, the donors, the protons' places, the shape and the conformation. The lowest forms were then relaxed in B3LYP-D4 by PySCF, in C-PCM water with SMD's radii, with def2-SVP on H to F, def2-TZVP on heavier atoms (less the main groups' f functions), and diffuse functions on N, chalcogens and halogens. They were ranked by their free energy in ωB97M-V, the main method, less 8 kJ/mol for each bound water, which is our estimate of its gain from outer waters. The lowest was given outer waters, as were any close second and any likely form with one or two more bound waters, which may last only among outer ones. The lowest of those was then taken, by that method and the potential's vibrations, or by DFT's own where those were in doubt. It's used in every method. The model with no outer waters uses the form from which that cluster was begun, which needn't be its own lowest. Except under its clusters, a species is described below as it is with no outer waters.", "outer_waters": "The learned potential searched about 250 arrangements of the outer waters on that form, and B3LYP-D4 relaxed the whole of the likeliest cluster in which the solute keeps its protons and ligands. Its vibrations are from one-sided differences of DFT's forces, less the potential's estimate of their anharmonic error. A solute X has the chemical potential of X(H₂O)₁₂, less that of (H₂O)₁₂ at a twelfth of the liquid's concentration. One minimum so stands for the liquid's many arrangements. Bound waters may come off as it relaxes, which leaves more than 12 outer ones, and those further ones are subtracted at water's own chemical potential. The solute's conformation isn't searched again among the waters, so it may keep an inner hydrogen bond that they would really open. A free ligand, or an ion with only water's ligands, usually has the mean of two or three independent searches. Any CCSD(T) value with outer waters is ωB97M-V's, plus what CCSD(T) changes in the reaction without them, in which each proton is for this counted as H₃O⁺ less H₂O. There is none if a species has another form among the waters.", "free_energies": "All methods share the terms for nuclear motion: a rigid rotor with B3LYP-D4's unscaled harmonic vibrations, from differences of its forces, with Grimme's free-rotor entropy for modes under about 100 cm⁻¹. Small imaginary wavenumbers, which waters' nearly free turns often give, count as real. The terms include the spin's multiplicity and the symmetry number, which for a complex and its clusters is that of its donors on the nearest ideal polyhedron, halved if it's chiral and its ligand isn't. A linear complex has the whole molecule's, if that is larger. Other forms, conformers and orbital degeneracy aren't counted. Solutes are at 1 mol/L, and water is the pure liquid.", "energies": "Final energies are single points by PySCF, in the def2-TZVPD basis with density fitting, in SMD's continuum of water at 25 °C, with SMD18's radii for Br and I and at least 2 Å for each metal. Elements past Kr have def2's scalar-relativistic core potentials, and there is no other relativity, no spin–orbit coupling and no counterpoise correction. The second continuum is C-PCM, with 1.2 times the van der Waals radii (1.32 Å for H, and at least 2.4 Å for metals) and no surface tensions. The values in a vacuum are on the same structures. There most ions with two or more negative charges don't bind their last electrons, which only the basis holds in. CCSD(T) is a composite estimate of its basis limit in a vacuum, with ωB97M-V's solvation energy added: Hartree–Fock in quadruple zeta, MP2's correlation extrapolated from triple and quadruple zeta (both by PySCF), and Psi4's DLPNO-CCSD(T) less its local MP2 in triple zeta, with its normal cut-offs, but for a tight one on pairs and looser ones on triples. The bases are jun-cc-pV(n+d)Z for H, B to F and Al to Cl, cc-pwCVnZ for the d block, and aug-cc-pwCVnZ less its highest diffuse shell for the heavier p block, with core potentials from Cu on. The d block's outer cores and the heavier p block's d shells are correlated, and other cores are frozen. On 14 small reactions of ours, the local approximation was 0.014 eV (0.6% of their mean size) from canonical CCSD(T) on average, and at most 0.04 eV (3%), and bound every complex a little too weakly.", "water": "With outer waters, a water molecule's chemical potential is the step from (H₂O)₁₂ to (H₂O)₁₃, by the means of about 16 searches of each. Without them, it's that of one molecule in the continuum, at 55.34 mol/L.", "properties": "Charges, spins and Wiberg's bond orders are of ωB97M-V's orbitals in SMD, in intrinsic atomic orbitals that are built on the free atoms' Hartree–Fock orbitals. The frontier levels are that calculation's too, where the lowest empty one is often a diffuse state, and the dipole is about the centre of mass.", "tests": "Of 464 species that were searched again with twice the starts, 13 came out over 14 kJ/mol lower with outer waters, which is 2.5 powers of ten in a constant, and 13 as much higher. The largest fall was 25 kJ/mol. Of 925 searches of outer waters on ions that had several, 1 ended over 25 kJ/mol above their middle one, or the lower of two. Such a stray is left out, but wouldn't be noticed in a complex with a ligand, which nearly always has only one. In 189 reactions with no outer waters, ωB97M-V/def2-QZVPPD was 2.9 kJ/mol from the main method on average (4.2% of their free energies' mean size). In 189 reactions with no outer waters, ωB97M-V by Psi4 was 0.9 kJ/mol from the main method on average (1.3% of their free energies' mean size).", "runs": "The runs below include those on rival forms, whose warnings needn't apply to the forms that are used."}, "results": [{"model": "with 12 outer waters", "equation": "[Si(OH)₄] + C₂H₂O₄ ⇌ [Si(C₂HO₄)(OH)₃(H₂O)]", "known_error": "We found too few measured constants of this sort to check it. As a rough guide, this is the check of our binding constants. Against 553 binding constants that were measured, or follow from measured constants, ωB97M-V's values with 12 outer waters were 2.5 powers of ten off on average (50% of their mean size), with a mean error of +1.8.", "scatter": "Independent searches of one solute's outer waters scatter by about 6 kJ/mol, which here is a standard deviation of about 1.3 in the value.", "log₁₀ K of exchange": {"ωB97M-V": -6.1, "PBE0-D3(BJ)": -8.1, "r²SCAN-D4": -7.2, "CCSD(T)": -6.7}, "agreement": "The 4 methods agree in sign, and span 2.0, or 33% of ωB97M-V's value. They share the structures and the model of the water, whose errors aren't in that spread."}, {"model": "with no outer waters", "equation": "[Si(OH)₄] + C₂H₂O₄ ⇌ [Si(C₂HO₄)(OH)₃(H₂O)]", "known_error": "We found too few measured constants of this sort to check it. As a rough guide, this is the check of our binding constants. Against 553 binding constants that were measured, or follow from measured constants, ωB97M-V's values with no outer waters were 9.3 powers of ten off on average (185% of their mean size), with a mean error of +9.3.", "log₁₀ K of exchange": {"ωB97M-V": -7.6, "PBE0-D3(BJ)": -8.0, "r²SCAN-D4": -7.4, "LC-ωPBE-D3(BJ)": -8.1, "CCSD(T)": -8.2}, "agreement": "The 5 methods agree in sign, and span 0.8, or 11% of ωB97M-V's value. They share the structures and the model of the water, whose errors aren't in that spread.", "in_another_continuum": {"ωB97M-V in C-PCM": -7.8}}], "free_energy's_parts_kJ_per_mol": {"ωB97M-V energy in a vacuum": -17.8, "ωB97M-V SMD solvation": 11.5, "B3LYP-D4 nuclear motion, with spin and symmetry": 50.0, "total with no outer waters": 43.7, "ωB97M-V change to the model with outer waters": -8.7, "total with 12 outer waters": 34.9}, "species": [{"species": "[Si(OH)₄]", "spin": "singlet", "coordination_number": 4, "shape": "tetrahedral", "bonds_to_the_centre": [{"donor": "OH", "B3LYP-D4_lengths_Å": [1.635, 1.635, 1.635, 1.635], "ωB97M-V_bond_orders": [0.75, 0.75, 0.75, 0.75]}], "ωB97M-V_charges_e": {"Si": 1.97, "OH, on average": -0.49}, "most_positive_proton": {"on": "O", "ωB97M-V_charge_e": 0.426, "B3LYP-D4_bond_length_Å": 0.969}, "ωB97M-V_levels_eV": {"highest filled": -11.396, "lowest empty": 0.559}, "ωB97M-V_dipole_D": 0.03, "ωB97M-V_SMD_solvation_energy_kJ_per_mol": -68.9, "CCSD_T1_diagnostic": 0.011, "B3LYP-D4_zero_point_energy_kJ_per_mol": 148.4, "B3LYP-D4_symmetric_stretch_of_the_bonds_to_the_centre_cm⁻¹": 768, "symmetry_number": 12, "searched": {"relaxations by the learned potential": 264, "constitutions ranked by DFT": 4, "forms that DFT began to relax": 3}, "its_clusters_with_outer_waters": [{"hydrogen_bonds_given_to_the_outer_waters": 4, "hydrogen_bonds_taken_from_them": 5, "ωB97M-V_charge_on_them_e": 0.13, "B3LYP-D4_bonds_to_the_centre_Å": {"OH": [1.63, 1.635, 1.639, 1.642]}, "ωB97M-V_chemical_potential_less_that_with_no_outer_waters_kJ_per_mol": 4.4}, {"hydrogen_bonds_given_to_the_outer_waters": 4, "hydrogen_bonds_taken_from_them": 4, "ωB97M-V_charge_on_them_e": 0.17, "B3LYP-D4_bonds_to_the_centre_Å": {"OH": [1.634, 1.635, 1.635, 1.64]}, "ωB97M-V_chemical_potential_less_that_with_no_outer_waters_kJ_per_mol": -0.4}, {"hydrogen_bonds_given_to_the_outer_waters": 4, "hydrogen_bonds_taken_from_them": 4, "ωB97M-V_charge_on_them_e": 0.17, "B3LYP-D4_bonds_to_the_centre_Å": {"OH": [1.622, 1.634, 1.637, 1.65]}, "ωB97M-V_chemical_potential_less_that_with_no_outer_waters_kJ_per_mol": -0.3}]}, {"species": "C₂H₂O₄", "spin": "singlet", "the_ligands'_movable_protons_are_on": {"carboxyl O": 2}, "most_positive_proton": {"on": "O", "ωB97M-V_charge_e": 0.444, "B3LYP-D4_bond_length_Å": 0.978}, "ωB97M-V_most_negative_donor's_charge_e": -0.55, "ωB97M-V_levels_eV": {"highest filled": -10.83, "lowest empty": 0.26}, "ωB97M-V_dipole_D": 4.28, "ωB97M-V_SMD_solvation_energy_kJ_per_mol": -45.9, "CCSD_T1_diagnostic": 0.0162, "B3LYP-D4_zero_point_energy_kJ_per_mol": 126.8, "symmetry_number": 1, "searched": {"relaxations by the learned potential": 176, "constitutions ranked by DFT": 1, "forms that DFT began to relax": 4}, "its_clusters_with_outer_waters": [{"hydrogen_bonds_given_to_the_outer_waters": 2, "hydrogen_bonds_taken_from_them": 3, "ωB97M-V_charge_on_them_e": 0.19, "ωB97M-V_chemical_potential_less_that_with_no_outer_waters_kJ_per_mol": -1.9}, {"hydrogen_bonds_given_to_the_outer_waters": 2, "hydrogen_bonds_taken_from_them": 2, "ωB97M-V_charge_on_them_e": 0.16, "ωB97M-V_chemical_potential_less_that_with_no_outer_waters_kJ_per_mol": -6.9}, {"hydrogen_bonds_given_to_the_outer_waters": 2, "hydrogen_bonds_taken_from_them": 4, "ωB97M-V_charge_on_them_e": 0.23, "ωB97M-V_chemical_potential_less_that_with_no_outer_waters_kJ_per_mol": -8.8}]}, {"species": "[Si(C₂HO₄)(OH)₃(H₂O)]", "spin": "singlet", "coordination_number": 5, "shape": "trigonal bipyramidal", "opposite_each_other": ["H₂O and carboxyl O of C₂HO₄"], "bonds_to_the_centre": [{"donor": "carboxyl O of C₂HO₄", "B3LYP-D4_lengths_Å": [1.807], "ωB97M-V_bond_orders": [0.48]}, {"donor": "OH", "B3LYP-D4_lengths_Å": [1.643, 1.645, 1.647], "ωB97M-V_bond_orders": [0.75, 0.74, 0.73]}, {"donor": "H₂O", "B3LYP-D4_lengths_Å": [2.0], "ωB97M-V_bond_orders": [0.33]}], "ωB97M-V_charges_e": {"Si": 1.9, "C₂HO₄": -0.61, "OH, on average": -0.5, "H₂O": 0.22}, "the_ligands'_movable_protons_are_on": {"carboxyl O": 1}, "most_positive_proton": {"on": "O", "ωB97M-V_charge_e": 0.45, "B3LYP-D4_bond_length_Å": 0.974}, "ωB97M-V_levels_eV": {"highest filled": -10.664, "lowest empty": 0.392}, "ωB97M-V_dipole_D": 9.14, "ωB97M-V_SMD_solvation_energy_kJ_per_mol": -103.3, "CCSD_T1_diagnostic": 0.0142, "B3LYP-D4_zero_point_energy_kJ_per_mol": 283.1, "symmetry_number": 3, "searched": {"relaxations by the learned potential": 660, "constitutions ranked by DFT": 38, "forms that DFT began to relax": 12}, "other_forms": [{"form": "[Si(C₂HO₄)(OH)₃]", "spin": "singlet", "shape": "tetrahedral", "donors": {"carboxyl O of C₂HO₄": 1, "OH": 3}, "the_ligands'_movable_protons_are_on": {"carboxyl O": 1}, "free_energy_above_it_with_no_outer_waters_kJ_per_mol": {"ωB97M-V": -20.8, "PBE0-D3(BJ)": -21.3, "r²SCAN-D4": -18.3, "LC-ωPBE-D3(BJ)": -22.9}}, {"form": "[Si(C₂O₄)(OH)₂(H₂O)₂]", "spin": "singlet", "shape": "octahedral", "donors": {"carboxyl O of C₂O₄": 2, "OH": 2, "H₂O": 2}, "free_energy_above_it_with_no_outer_waters_kJ_per_mol": {"ωB97M-V": 12.8, "PBE0-D3(BJ)": 17.0, "r²SCAN-D4": 16.6, "LC-ωPBE-D3(BJ)": 10.9}}], "B3LYP-D4_atoms_Å": "Si 0.000 0.000 0.000; O 2.733 -3.525 0.684; C 1.559 -3.809 0.650; O 1.113 -5.046 0.779; C 0.433 -2.760 0.450; O 0.864 -1.559 0.298; O -0.734 -3.141 0.458; O 0.504 0.008 -1.566; O -1.522 -0.511 0.348; O -0.860 1.779 -0.309; O 0.889 0.806 1.128; H 0.134 -5.053 0.722; H 0.240 0.770 -2.101; H -1.609 -1.483 0.433; H -0.499 2.521 0.207; H -1.827 1.801 -0.200; H 1.582 0.291 1.568", "forms_compared_with_outer_waters": {"about": "Each is from its own search, and as DFT left it. Their free energies are by ωB97M-V and the learned potential's vibrations, and are unsure by about 10 kJ/mol. ", "forms": [{"form": "[Si(C₂HO₄)(OH)₃(H₂O)]", "spin": "singlet", "shape": "trigonal bipyramidal", "donors": {"carboxyl O of C₂HO₄": 1, "OH": 3, "H₂O": 1}, "the_ligands'_movable_protons_are_on": {"carboxyl O": 1}, "free_energy_kJ_per_mol": 0}, {"form": "[Si(C₂HO₄)(OH)₃]", "spin": "singlet", "shape": "tetrahedral", "donors": {"carboxyl O of C₂HO₄": 1, "OH": 3}, "the_ligands'_movable_protons_are_on": {"carboxyl O": 1}, "free_energy_kJ_per_mol": 8}]}, "its_clusters_with_outer_waters": [{"hydrogen_bonds_given_to_the_outer_waters": 5, "hydrogen_bonds_taken_from_them": 5, "ωB97M-V_charge_on_them_e": 0.21, "B3LYP-D4_bonds_to_the_centre_Å": {"carboxyl O of C₂HO₄": [1.845], "OH": [1.642, 1.657, 1.663], "H₂O": [1.865]}, "ωB97M-V_chemical_potential_less_that_with_no_outer_waters_kJ_per_mol": -13.3}], "the_first_cluster's_B3LYP-D4_atoms_Å": "Si 0.000 0.000 0.000; O 3.395 -2.843 0.887; C 2.491 -3.354 0.259; O 2.509 -4.620 -0.110; C 1.216 -2.586 -0.183; O 1.217 -1.371 0.210; O 0.368 -3.189 -0.830; O 0.113 -0.095 -1.636; O -1.178 -0.854 0.792; O -1.157 1.456 -0.135; O 1.019 0.983 0.872; H 1.685 -4.818 -0.605; H 0.022 0.754 -2.136; H -0.899 -1.617 1.378; H -1.415 1.940 0.707; H -2.008 1.314 -0.669; H 1.895 0.592 1.136; O -1.417 -0.707 4.274; H -1.733 -0.778 5.188; H -2.193 -0.413 3.742; O -3.203 0.164 2.315; H -3.004 1.122 2.335; H -2.497 -0.194 1.720; O -0.662 -2.778 2.531; H -1.453 -3.333 2.330; H -0.924 -2.206 3.285; O -4.956 -0.236 0.259; H -5.896 -0.068 0.423; H -4.481 -0.049 1.108; O 1.600 3.248 -0.665; H 1.216 4.037 -0.253; H 1.402 2.513 -0.039; O 0.222 2.333 -2.894; H -0.628 2.794 -2.957; H 0.691 2.765 -2.138; O -3.337 1.085 -1.500; H -4.012 0.664 -0.910; H -3.728 1.925 -1.783; O 0.117 1.547 3.519; H 0.509 1.296 2.656; H -0.332 0.735 3.843; O 3.371 -0.061 1.706; H 4.159 0.337 1.307; H 3.359 -0.986 1.382; O -1.898 2.641 2.108; H -1.982 3.606 2.142; H -1.172 2.390 2.740; O -2.858 -4.186 1.619; H -3.089 -3.557 0.890; H -3.631 -4.190 2.204; O -3.222 -2.359 -0.409; H -3.988 -1.771 -0.249; H -2.460 -1.809 -0.127"}], "run_times": ["a search by a learned potential (OrbMol-v2, with a cheap continuum), with single points by B3LYP-D4 in C-PCM water in PySCF, 3 runs (3 to 15 atoms): 18 to 63 s each on 8 vCPUs (AMD EPYC, Intel Xeon).", "relaxation of the likeliest forms by B3LYP-D4 in C-PCM water, in PySCF, 3 runs (3 to 9 atoms): 17 to 76 s each on 4 vCPUs (AMD EPYC).", "a search by a learned potential (OrbMol-v2, with a cheap continuum), with single points and forces by B3LYP-D4 in C-PCM water in PySCF (15 atoms): 92 s on 8 vCPUs (AMD EPYC).", "vibrations by B3LYP-D4 in C-PCM water, in PySCF, 3 runs (3 to 9 atoms): 5 to 109 s each on 4 vCPUs (AMD EPYC).", "def2-TZVPD single points in PySCF, in four functionals in SMD water, and in ωB97M-V also in C-PCM and a vacuum, 14 runs (3 to 17 atoms): 11 to 357 s each on 4 vCPUs (AMD EPYC).", "a search for forms with more bound waters by a learned potential (OrbMol-v2, with a cheap continuum), with single points by B3LYP-D4 in C-PCM water in PySCF, 2 runs (15 to 20 atoms): 43 to 49 s each on 8 vCPUs (AMD EPYC, Intel Xeon).", "a search of outer waters by a learned potential (OrbMol-v2, with a cheap continuum), 8 runs (44 to 53 atoms): 643 to 1,062 s each on 32 vCPUs (AMD EPYC, Intel Xeon).", "relaxation with outer waters by B3LYP-D4 in C-PCM water, in PySCF, 8 runs (44 to 53 atoms): 292 to 1,608 s each on 16 vCPUs (AMD EPYC, Intel Xeon).", "vibrations with outer waters by B3LYP-D4 in C-PCM water, in PySCF, 8 runs (44 to 53 atoms): 1,257 to 2,181 s each on 32 vCPUs (AMD EPYC, Intel Xeon).", "def2-TZVPD single points in PySCF, in three functionals in SMD water, 7 runs (44 to 50 atoms): 548 to 1,029 s each on 16 vCPUs (AMD EPYC, Intel Xeon).", "a search by a learned potential (OrbMol-v2, with a cheap continuum), with single points by B3LYP-D4 in C-PCM water in PySCF (20 atoms): 234 s on 16 vCPUs (AMD EPYC).", "relaxation of the likeliest forms by B3LYP-D4 in C-PCM water, in PySCF, 3 runs (17 atoms): 52 to 287 s each on 8 vCPUs (AMD EPYC, Intel Xeon).", "a search by a learned potential (OrbMol-v2, with a cheap continuum), with single points and forces by B3LYP-D4 in C-PCM water in PySCF, 2 runs (20 atoms): 266 to 269 s each on 16 vCPUs (AMD EPYC, Intel Xeon).", "vibrations by B3LYP-D4 in C-PCM water, in PySCF, 3 runs (14 to 17 atoms): 130 to 357 s each on 16 vCPUs (AMD EPYC, Intel Xeon).", "def2-TZVPD single points in PySCF, in three functionals in SMD water (53 atoms): 728 s on 32 vCPUs (Intel Xeon)."]}